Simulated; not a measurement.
{"formula": "Y3Pt3Ga8", "space_group": "C2/m", "property": "Bader charges", "method": {"name": "r²SCAN, with Bader's analysis of the density", "program": "our DFT code", "known_error": "In our tests on over 100 crystals, our DFT code's and VASP's mean charges of an element differed by 0.01 e in the median, and by about 0.3 e at most, in perchlorates, where our DFT code's match a calculation with all the electrons."}, "notes": ["Sites are numbered by element in the order of the structure's list, and are given only where an element's atoms differ by 0.05 e or more.", "A Bader charge is not an oxidation state: in a salt it's usually smaller, and in an alloy it also counts how the atoms share the space.", "Our own script averages the atoms' charges, and gives any maximum of the density on a bond between two like atoms of a non-metal or metalloid to those atoms.", "Electrons between the atoms, as in an electride, count as an atom's unless the density has a maximum there.", "The values leave out spin–orbit coupling."], "structure": {"cell": {"a": 15.609, "b": 4.301, "c": 9.269, "beta": 125.71}, "sites": [["Y", "2a", 0, 0, 0], ["Y", "4i", 0.2925, 0, 0.2914], ["Pt", "2c", 0, 0, 0.5], ["Pt", "4i", 0.3535, 0, 0.9939], ["Ga", "4i", 0.1415, 0, 0.4291], ["Ga", "4i", 0.1512, 0, 0.8685], ["Ga", "4i", 0.3433, 0, 0.713], ["Ga", "4i", 0.4995, 0, 0.3234]], "relaxed_in": "r²SCAN", "starting_structure": "a calculated one from the Alexandria database"}, "values": {"mean_charges_e": {"Y": 1.71, "Pt": -1.6, "Ga": -0.04}, "charges_of_unlike_sites_e": {"Y1": 1.78, "Y2": 1.67, "Pt1": -1.42, "Pt2": -1.69, "Ga1": -0.33, "Ga2": 0.24, "Ga3": -0.33, "Ga4": 0.25}, "mean_basin_volumes_Å3": {"Y": 15.2, "Pt": 24.7, "Ga": 16.6}}, "ground_state": {"method": "r²SCAN", "program": "our DFT code", "energy_above_hull_meV_per_atom": 28, "magnetic_order": "none"}, "run_times": {"this_property": ["Our DFT code, r²SCAN single point with Bader charges (14 atoms, 400 k-points): 24 s on 16 vCPUs (AMD EPYC)."]}}